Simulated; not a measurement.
{"formula": "Ca2Pt3Ge", "space_group": "R-3m", "property": "Bader charges", "method": {"name": "r²SCAN, with Bader's analysis of the density", "program": "our DFT code", "known_error": "In our tests on over 100 crystals, our DFT code's and VASP's mean charges of an element differed by 0.01 e in the median, and by about 0.3 e at most, in perchlorates, where our DFT code's match a calculation with all the electrons."}, "notes": ["A Bader charge is not an oxidation state: in a salt it's usually smaller, and in an alloy it also counts how the atoms share the space.", "Our own script averages the atoms' charges, and gives any maximum of the density on a bond between two like atoms of a non-metal or metalloid to those atoms.", "Electrons between the atoms, as in an electride, count as an atom's unless the density has a maximum there.", "The values leave out spin–orbit coupling."], "values": {"mean_charges_e": {"Ca": 1.39, "Pt": -0.97, "Ge": 0.14}, "mean_basin_volumes_Å3": {"Ca": 12.7, "Pt": 23.0, "Ge": 16.4}}, "structure": {"cell": {"a": 5.578, "c": 12.335}, "sites": [["Ca", "6c", 0, 0, 0.3746], ["Pt", "9d", 0.5, 0, 0.5], ["Ge", "3a", 0, 0, 0]], "relaxed_in": "r²SCAN", "starting_structure": "a calculated one from the Alexandria database"}, "ground_state": {"method": "r²SCAN", "program": "our DFT code", "energy_above_hull_meV_per_atom": 5, "magnetic_order": "none"}, "run_times": {"this_property": ["Our DFT code, r²SCAN single point with Bader charges (6 atoms, 900 k-points): 19 s on 4 vCPUs (AMD EPYC)."]}}